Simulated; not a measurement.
{"formula": "Er6MnBi2", "space_group": "P-62m", "property": "relaxed structure and formation energy", "method": {"name": "r²SCAN+rVV10", "program": "our DFT code", "known_error": "On compounds with a large volume per atom in our tests, it missed measured formation enthalpies by 0.06 eV per atom and volumes by 1.7% on average. Its competing phases and elements may have used one too. Put on one zero, their energies agreed within 0.13 meV per atom in nine of ten, but about one magnetic run in fifty ended in another state."}, "notes": ["A learned potential took the relaxation's first steps, and DFT finished it. No distortion of lower symmetry was looked for, except any that an order of spins or orbitals brings, so the crystal may be unstable against one.", "The values with spin–orbit coupling rest on a further run, with no atom moved and the spins started along c. All the others leave it out. In our tests on six compounds, our DFT code and VASP differed by 0.01 eV per atom on average in the coupling's effect on the formation energy. The coupling's change in the states at the Fermi level is from a coarse mesh of k-points, which in our tests left it up to 0.06 per eV per atom off.", "The hull is built from a list of measured and predicted phases of these elements, in the same method. Most of those were relaxed by a learned potential and then loosely by DFT, which in a few left the potential's cell as it was.", "The states at the Fermi level are averaged over about 0.1 eV.", "A label such as Er1 counts that element's sites, in the structure's order.", "Our list of phases has no other structure of this formula, so none was compared.", "Er is calculated as trivalent, with its 4f electrons held in the core, so their moment and levels are left out. Its PAW file is pslibrary's, regenerated with an added f projector that was set by agreement with VASP.", "Its values with spin–orbit coupling are our DFT code's without it, plus the changes that VASP finds in r²SCAN, since our DFT code can't add it with our PAW files that hold 4f electrons in the core.", "r²SCAN+rVV10 can give a metal moments that are too large, or that the real one lacks, and can choose the wrong order."], "values": {"formation_energy_eV_per_atom": -0.549, "energy_above_hull_meV_per_atom": 0, "band_gap_eV": 0.0, "states_at_fermi_level_per_eV_per_atom": 0.38, "unenhanced_sommerfeld_coefficient_mJ_per_K2_per_mol_of_atoms": 0.91, "density_g_per_cm3": 9.99, "volume_Å3_per_atom": 27.28, "magnetic_order_without_4f_moments": "ferrimagnetic", "kind_of_order_is_decided_in_this_method": true, "net_moment_without_4f_moments_μB_per_formula_unit": 0.97, "formation_energy_with_spin_orbit_eV_per_atom": -0.531, "band_gap_with_spin_orbit_eV": 0.0, "states_at_fermi_level_with_spin_orbit_per_eV_per_atom": 0.39, "dimensions_of_bonding": 3, "is_polar": false, "nearest_neighbours_Å": {"Er–Mn": 2.88, "Er–Bi": 3.17}, "neighbours": {"Er1": "1 Mn at 3.22 Å, 4 Bi at 3.29 Å and 6 Er (4 at 3.54 and 2 at 3.67 Å)", "Er2": "2 Mn at 2.88 Å, 2 Bi at 3.17 Å and 8 Er (2 at 3.32, 4 at 3.54 and 2 at 3.67 Å)", "Mn": "9 Er (6 at 2.88 and 3 at 3.22 Å) [tricapped trigonal prism]", "Bi": "9 Er (3 at 3.17 and 6 at 3.29 Å)"}, "lowest_mixture_of_other_formulas": [{"formula": "Er5Bi3", "space_group": "Pnma", "share_of_atoms": 0.593, "formation_energy_eV_per_atom": -0.819, "structure_is_from": "the Materials Project"}, {"formula": "Er", "share_of_atoms": 0.241}, {"formula": "ErMn2", "space_group": "Fd-3m", "share_of_atoms": 0.167, "formation_energy_eV_per_atom": -0.114, "structure_is_from": "the Materials Project"}], "energy_above_that_mixture_meV_per_atom": -45}, "structure": {"cell": {"a": 8.113, "c": 4.307}, "sites": [["Er", "3f", 0.3975, 0, 0], ["Er", "3g", 0.7635, 0, 0.5], ["Mn", "1a", 0, 0, 0], ["Bi", "2d", "1/3", "2/3", 0.5]], "relaxed_in": "r²SCAN+rVV10", "before_relaxation": {"source": "a calculated one from the Materials Project", "space_group": "P-62m", "cell": {"a": 8.146, "c": 4.364}, "sites": [["Er", "3f", 0.3958, 0, 0], ["Er", "3g", 0.7648, 0, 0.5], ["Mn", "1a", 0, 0, 0], ["Bi", "2d", "1/3", "2/3", 0.5]]}}, "measured": ["The measured Curie temperature is 100 K, by neutron diffraction (Morozkin et al., Journal of Alloys and Compounds, 2006). The calculation holds the 4f electrons of Er in the core, and so leaves out their moments."], "notes_on_the_results": {"notes": ["The formation energy is relative to hcp Er (with weak ferromagnetic 5d moments in r²SCAN+rVV10; another order or stacking of that metal may lie slightly lower), antiferromagnetic δ-Mn (lower in r²SCAN+rVV10 than its usual form) and rhombohedral Bi.", "The relaxed crystal is itself among the listed phases, one from the Materials Project, and the Materials Project or the COD lists a sample in its space group.", "Formation energies here have false steps from one lanthanide to the next. The energy above the hull mostly cancels these steps. These calculations overstate the lanthanides' contraction. In our r²SCAN tests against measured cells, insulators' volumes were typically 2% too large with Pr or Nd and 1 to 2% too small with Dy to Tm, against 0.5% too large with Y, La or Lu."]}, "run_times": {"relaxation_and_ground_state": ["The learned potential PET-OMat, first guess at the structure, which DFT may not use (9 atoms): 8 s on 4 vCPUs (Intel Xeon).", "Our DFT code, r²SCAN+rVV10 single point, 3 runs (9 atoms, spin-polarised): from 22 s (225 k-points, light settings) to 27 s (54 k-points) on 4 vCPUs (AMD EPYC), summing to 75 s.", "Our DFT code, r²SCAN+rVV10 single point, 10 runs (spin-polarised): from 13 s (9 atoms, 432 k-points, light settings) to 3.0 min (36 atoms, 100 k-points) on 16 vCPUs (AMD EPYC), summing to 9.0 min.", "Our DFT code, r²SCAN+rVV10 relaxation, 3 runs (spin-polarised): from 19 s (9 atoms, 225 k-points, 5 steps) to 2.6 min (36 atoms, 42 k-points, 4 steps) on 16 vCPUs (AMD EPYC), summing to 3.8 min.", "Our DFT code, r²SCAN+rVV10 single point (9 atoms, 225 k-points, spin-polarised, light settings): 45 s on 4 vCPUs (AMD EPYC).", "Our DFT code, r²SCAN+rVV10 single point with band energies (9 atoms, 432 k-points, bands at 98 k-points, spin-polarised): 44 s on 16 vCPUs (AMD EPYC)."]}}